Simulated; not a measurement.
{"formula": "YPO4", "space_group": "I4_1/amd", "property": "an insulator's optical gap, which is its quasiparticle gap less the exciton's binding", "method": {"name": "G₀W₀ with the Bethe–Salpeter equation, starting from the crystal as relaxed in r²SCAN", "program": "dft", "as_run": ["Optical gap by G₀W₀ and the Bethe–Salpeter equation, in the DFT code, from r²SCAN's states on its structure from r²SCAN. Spin–orbit coupling, phonons and the ions' screening are left out."], "by_quantity": ["optical gap: G₀W₀ and the Bethe–Salpeter equation, for the lowest exciton, which may be dark or indirect"], "in_general": "The lowest singlet exciton's binding energy is taken off G₀W₀'s gap from r²SCAN, which copper can make 1 eV too low. Spin–orbit coupling, phonons and the ions' screening are left out. The result missed 45 measured optical gaps above 3 eV by 0.4 eV on average, against HSE06's 0.8. It was 0.3 eV too high in d⁰ and f⁰ oxides under 5 eV, probably partly because our basis is incomplete, and averaged 0.3 too low above 5 eV. The DFT code calculates the quasiparticle levels and solves the equation. Our own scripts extrapolate both in k-points and basis, subtract the binding from the gap, and use the Wannier–Mott formula for an exciton that is too wide.", "caveats": ["No parameter was fitted to measurement, but r²SCAN is G₀W₀'s usual start here because it came nearest to measured gaps in tests, which may have included this crystal."]}, "notes": ["Optical gap by G₀W₀ and the Bethe–Salpeter equation, in the DFT code, from r²SCAN's states on its structure from r²SCAN. Spin–orbit coupling, phonons and the ions' screening are left out."], "structure": {"origin_choice": 2, "cell": {"a": 6.904, "c": 6.026}, "sites": [["Y", "4a", 0, 0.75, 0.125], ["P", "4b", 0, 0.25, 0.375], ["O", "16h", 0, 0.0754, 0.2157]], "relaxed_in": "r²SCAN", "starting_structure": "a measured one from the Crystallography Open Database"}, "values": {"optical_gap_by_G₀W₀_and_the_Bethe–Salpeter_equation_in_eV": 8.14, "energy_of_the_lowest_direct_exciton_by_G₀W₀_and_the_Bethe–Salpeter_equation_in_eV": 8.18, "excess_of_the_least_direct_gap_over_the_band_gap_by_G₀W₀_before_the_exciton_in_eV": 0.04, "binding_energy_of_the_exciton_that_the_optical_gap_counts_in_eV": 1.11, "band_gap_by_G₀W₀_before_the_exciton_in_eV": 9.25, "is_found_to_have_a_dark_or_weak_lowest_exciton_with_no_bright_line_within_0.4_eV_(counted_as_no_if_its_brightness_isn't_calculated)": false}, "notes_on_the_results": {"notes": ["Band gap by G₀W₀: 9.25 eV, indirect, from Γ to a point near k = (0.36, 0.36, 0). The least direct gap is 9.29 eV, at Γ. Other k-points, in another valley or along a flat band, lie so near an edge in energy that whether the gap is direct is too close to tell. Taken at face value, the valence band is 0.02 eV lower at a point near k = (0.05, 0, 0.24) than at Γ, and the conduction band is 0.04 eV higher at Γ than at a point near k = (0.36, 0.36, 0). Here k is in the reciprocal axes of the conventional cell.", "On r²SCAN's bands, all moved by one shift, the equation binds the lowest singlet exciton by 1.26 eV below the least direct gap, with an electronic permittivity of 2.90 in the random-phase approximation, after numerical corrections to the 1.20 and 1.20 eV that meshes of 64 and 125 k-points give. On G₀W₀'s own levels, by a run on a coarse mesh, that becomes 1.11 eV.", "The lowest singlet is dark, with an oscillator strength under 0.0001 per nm³. It sets the optical gap all the same, since it can still absorb a little, by itself or with a phonon. The first bright line lies about 138 meV above it.", "Optical gap: 8.14 eV, with a numerical error of about 0.12 eV. The binding energy is taken off the band gap, which lies a little under the least direct one."], "on_the_method": {"uncertainty_of_the_calculation": {"optical gap": "0.12 eV"}}}, "run_times": {"this_calculation": ["G₀W₀@r²SCAN quasiparticle energies with their ground state, 6 runs (12 atoms): from 7 s (4 k-points, 366 bands, 100 eV screening cutoff) to 31 s (4 k-points, 1,407 bands, 260 eV screening cutoff) on 4 vCPUs, summing to 1.8 min.", "r²SCAN single point with band energies, 4 runs (12 atoms): from 4 s (4×4×4 k-mesh, bands at 10 k-points) to 11 s (256 k-points, bands at 53 k-points) on 4 vCPUs, summing to 31 s.", "r²SCAN DFPT permittivity and Born charges with their ground state (12 atoms, 5×5×5 k-mesh): 33 s on 16 vCPUs (AMD EPYC).", "BSE@r²SCAN singlet and triplet excitons with their ground state and RPA screening, 5 runs (12 atoms): from 6 s (32 k-points, 16 valence and 11 conduction bands, 115 empty bands in the screening, 50 eV screening cutoff) to 59 s (5×5×5 k-mesh, 16 valence and 11 conduction bands, 115 empty bands in the screening, 50 eV screening cutoff) on 16 vCPUs, summing to 1.8 min.", "BSE@G₀W₀@r²SCAN singlet exciton with its quasiparticle energies and ground state (12 atoms, 4×4×4 k-mesh, 16 valence and 11 conduction bands, 326 empty bands in the screening, 100 eV screening cutoff): 95 s on 16 vCPUs (AMD EPYC).", "Together these used 72 vCPU-minutes."]}}